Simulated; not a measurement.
{"formula": "Pa7Te", "space_group": "Fm-3m", "property": "electric field gradients and quadrupole couplings", "method": {"name": "r²SCAN", "program": "dft", "known_error": "In our tests on 74 crystals, 83 quadrupole couplings of various elements lay typically 10% from the measured ones, and within 25% four times in five, though small ones can be far off."}, "notes": ["Nothing at Pa counts as a value, since the f shell may be partly filled, and this calculation can't be relied on for which of its orbitals are filled.", "Vzz at other sites: Te 0 by symmetry.", "Spin–orbit coupling is left out, which can move the gradients at and beside Pa and Te. In our tests it moved some heavy elements' by next to nothing, and Bi's in Bi₂Se₃ by over half.", "The remaining notes are on the crystal's structure and ground state.", "Few compounds of Pa have been made, so a missing competing phase is likelier than usual.", "DFT can miss strong correlation in the 5f bands of protactinium, so the real states at the Fermi level may be quite different."], "caution": "Some of these results are doubtful; see the notes after them.", "values": {"sites": null}, "structure": {"cell": {"a": 9.209}, "sites": [["Pa", "4a", 0, 0, 0], ["Pa", "24d", 0, 0.25, 0.25], ["Te", "4b", 0.5, 0.5, 0.5]], "relaxed_in": "r²SCAN", "starting_structure": "a calculated one from the Alexandria database"}, "ground_state": {"method": "r²SCAN", "program": "dft", "energy_above_hull_meV_per_atom": 0, "magnetic_order": "none"}, "notes_on_the_results": {"notes": ["The gradients are for atoms at rest. Vzz is the tensor's principal value of largest size, in 10²¹ V/m², and η its asymmetry. A site's number counts its element's sites in the structure's order.", "Pa1 has no gradient.", "At Pa2, Vzz = −28.8 along ⟨110⟩ (towards a neighbouring Te) and η = 0.04.", "At another element's site that isn't called unsure, a coarser mesh of k-points may change the gradient by up to a quarter, or by 0.04 × 10²¹ V/m² where it is small."]}, "run_times": {"this_property": ["r²SCAN single point with electric field gradients, 2 runs (8 atoms, 800 eV cutoff): 2.3 min (1,024 k-points) and 3.8 min (13×13×13 k-mesh) on 4 vCPUs (Intel Xeon)."]}}